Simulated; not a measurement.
{"formula": "La2I5Cl", "space_group": "Pm", "property": "spin–orbit splittings at the band edges", "method": {"name": "r²SCAN with spin–orbit coupling", "program": "dft", "known_error": "In our tests on 11 semiconductors with no atom heavier than tellurium, r²SCAN's split-off energies were typically 5% under the measured ones (in Carrier and Wei, arXiv:cond-mat/0403409), while its gaps are usually too narrow, and its spin splittings have had only one test against measurement (Sakano et al., arXiv:1205.3005)."}, "notes": ["The bands, and so the gap, were made self-consistent with spin–orbit coupling, with no atom moved.", "Coordinates of k are in the reciprocal axes of the conventional cell.", "The remaining notes are on the crystal's structure and ground state.", "The gap of a halide in r²SCAN+rVV10 is typically 25 to 35% too narrow, by our tests.", "With spin–orbit coupling a gap in r²SCAN+rVV10 is usually too narrow, so it needn't be nearer the real one than the gap without."], "structure": {"cell": {"a": 8.584, "b": 4.521, "c": 8.978, "beta": 120.13}, "sites": [["La", "1a", 0, 0, 0], ["La", "1b", 0.3476, 0.5, 0.6819], ["I", "1a", 0.0449, 0, 0.6402], ["I", "1a", 0.4236, 0, 0.4653], ["I", "1a", 0.5937, 0, 0.9667], ["I", "1b", 0.3003, 0.5, 0.0555], ["I", "1b", 0.9902, 0.5, 0.2676], ["Cl", "1b", 0.7948, 0.5, 0.79]], "relaxed_in": "r²SCAN+rVV10", "starting_structure": "a calculated one from the Open Quantum Materials Database"}, "values": {"r²SCAN_gap_without_the_coupling_eV": 2.65, "r²SCAN_gap_with_the_coupling_eV": 2.38, "valence_top_at": "near k = (0, 0.02, 0)", "conduction_bottom_at": "near k = (0, 0.02, 0)", "valence_spin_splitting_meV": 7, "valence_spin_splitting_coefficient_α_eV_Å": 0.13, "conduction_spin_splitting_meV": 4, "conduction_spin_splitting_coefficient_α_eV_Å": 0.06}, "ground_state": {"method": "r²SCAN+rVV10", "program": "dft", "energy_above_hull_meV_per_atom": 33, "magnetic_order": "none"}, "notes_on_the_results": {"notes": ["Without the coupling, the valence edge at Γ has three levels within 287 meV. With it, the second pair of levels there lies 160 meV lower than the first, and the third 841 meV lower. The closest fit to one threefold level has a split-off energy of 733 meV. That doesn't count as a value, since without the coupling another level lies 525 meV lower, and the coupling here may be strong enough to mingle the two.", "Without the coupling, the conduction edge isn't a threefold level that lies clear of the other bands, so it gets no split-off energy.", "Spins at the valence edge: the band's two branches lie 7.5 meV apart. The edge lies 0.029 Å⁻¹ from Γ, where time reversal makes them meet, and under 1 meV higher than the band there. Near Γ they part by 2αk, with a linear coefficient α of 0.13 eV Å along [0 1 0], 0.10 roughly along [1 0 1], and next to nothing at right angles to both. The spins mix Rashba's pattern with Dresselhaus's. Their component along any one axis makes up at most 50% of their squared length, with each direction of k weighted by its splitting squared. Rashba's pattern makes up 23% of the spins' squared length, with the same weights.", "Spins at the conduction edge: the band's two branches lie 3.7 meV apart. The edge lies 0.029 Å⁻¹ from Γ, where time reversal makes them meet, and under 1 meV lower than the band there. Near Γ they part by 2αk, with a linear coefficient α of 0.06 eV Å along [0 1 0] and next to nothing across it. The spins keep mostly to one axis, roughly along [3 0 2]. Their component along it makes up 93% of their squared length, with each direction of k weighted by its splitting squared. Rashba's pattern makes up 75% of the spins' squared length, with the same weights."]}, "run_times": {"this_property": ["r²SCAN single point, 2 runs (8 atoms): 12 s (32 k-points) and 27 s (120 k-points) on 4 vCPUs (Intel Xeon).", "r²SCAN single point with band energies (8 atoms, 32 k-points, bands at 92 k-points): 15 s on 16 vCPUs (Intel Xeon).", "r²SCAN single point with band energies (8 atoms, 32 k-points, bands at 5 k-points): 13 s on 4 vCPUs (Intel Xeon).", "r²SCAN+SOC single point with band energies (8 atoms, 32 k-points, with a search for the band edges over many further k-points): 48 s on 16 vCPUs (Intel Xeon).", "Together these used 20 vCPU-minutes."]}}